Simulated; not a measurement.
{"step": "Ir(EtCp)(chd)* + O* → Ir(cyclo[CH2CHCHCHCHCH])(EtCp)* + OH*", "abbreviations": {"EtCp": "ethylcyclopentadienyl, C7H9", "chd": "1,3-cyclohexadiene, C6H8"}, "face": "Ir(211)", "about": "Part of a network of reactions for the thermal atomic layer deposition of Ir on itself. The slab was cut from the crystal at rev-vdW-DF2's lattice (a = 3.859 Å), and is 8.5 Å thick, with its lowest 50% of atoms held. It has (111) terraces three atoms wide, between (100) steps. In rev-vdW-DF2's tests of this slab with Cl, CO and an adatom, a finer k-mesh than the energies' moved an energy of adsorption by up to 0.008 eV (0.4%), a wider cell (where the site was the same) by 0.009 eV (0.5%), and more held layers by 0.02 eV (1.2%), where the percentages are of those energies' mean size.", "method": "Plane-wave PAW DFT in our DFT code. rev-vdW-DF2 made the structures and vibrations, from starts that learned potentials proposed, and r²SCAN+rVV10, optB88-vdW and RPBE are single points on those structures. optB88-vdW is close kin to rev-vdW-DF2, so their agreement shows little, and RPBE has no dispersion, so it binds large fragments too weakly. A star marks what is adsorbed. Each fragment is alone in its cell on a clean face, where a film that grows is crowded and rough. Energies are electronic, with no zero-point energy unless they say so. The slab is Ir120, with its lowest 60 atoms held, in a cell of 1.82 nm² by 27.5 Å, with a dipole correction. Its k-mesh is 2×2 shifted for structures and 2×2 shifted for energies, which are extrapolated from a Gaussian smearing of 0.2 eV. Each energy had a search for lower electronic states. rev-vdW-DF2's also tested for a magnet, and the other methods have spin only where it found one. Wavenumbers are with the slab held still, so by the reduced mass the stretch of a bond to one of its atoms is too low, by up to about half where that atom is much the lighter. Reactants and products are each at their lowest found, and apart, from runs that aren't among those timed here. For a metal complex that any cycle doses, a whole silane, H2, O2, O3 and N2O, that is only among the forms in which it lands from the gas. Atoms count as bonded within 1.22 times the sum of their covalent radii plus 0.1 Å, and hollows of different stacking aren't told apart.", "search": "The learned potential PET-MAD began 18 scans and 40 guesses with the bonds half made, and refined the lowest, which it also tried at 24 other places. Another learned potential climbed from 32 copies of the lowest tops. DFT tried 4 of the lowest paths, and a lower one may exist. Moves between sites and conformers are taken to be faster than the step. One calculator jumped between all these structures, which is the likely cause of any warning on its trajectory's energy.", "known_errors": ["Against 15 barriers of small molecules on Ru, Rh, Ir and NiAl, derived from measurements (three are those of functionals that match molecular beams, one of them RPBE), the mean absolute error was 0.41 eV (46% of the mean size) in rev-vdW-DF2, 0.50 (55%) in r²SCAN+rVV10, 0.35 (39%) in optB88-vdW and 0.16 (18%) in RPBE. On average rev-vdW-DF2 put the 7 from the gas 0.56 eV (77%) too low, the 5 splittings on the surface 0.29 eV (31%) too low and the 3 recombinations 0.28 eV (22%) too high. In rev-vdW-DF2, 29 differences between them of over 0.2 eV (0.87 on average) were 58% off, and 86% had the right sign. So rev-vdW-DF2 missed our pass mark (0.2 eV and 25%, with differences under 50% off and 85% right in sign). RPBE met it. Trends between faces are barely tested. No measured case had a halogen, a precursor or a large ligand, or was on Mo or a silicide.", "In all 26 whole reactions that were checked against tabulated enthalpies (of metal halides, carbonyls and RuO₄), all four methods put the way from the gaseous precursor to the film too far uphill, by a mean 1.6 to 1.9 eV a molecule (47% to 57% of the mean size). Their spread doesn't show this error, and how it's shared among the steps is unknown.", "A random 162 steps were searched again on PET-MAD alone, about three times as hard and from another seed. In rev-vdW-DF2 its top was over 0.1 eV lower (about 14% of a typical barrier) in 24, and that much higher in 11. Only 10 of the lower ones were converged saddles that lead to the products, and those were at most 0.5 eV lower.", "As a test of the program alone, VASP made r²SCAN+rVV10 single points on the same structures for 1099 steps of smaller fragments without spin. Its barriers differed from our DFT code's by a mean 0.004 eV (0.6% of their mean size), and by at most 0.03."], "outcome": "The top is a saddle that was converged on DFT's forces, with a negative curvature along its mode. DFT relaxations from its two sides gave the structures before and after it. Those could stop at 0.05 eV/Å, so either may be a shelf and no true minimum.", "top_above_the_reactants_eV": {"rev-vdW-DF2": 1.86, "r²SCAN+rVV10": 1.92, "optB88-vdW": 1.97, "RPBE": 2.23, "range": "0.37 eV, 19% of their mean size (0.11 eV without RPBE)"}, "reaction_energy_eV": {"rev-vdW-DF2": -1.01, "r²SCAN+rVV10": -1.18, "optB88-vdW": -0.96, "RPBE": -0.96, "range": "0.22 eV, 21% of their mean size (0.22 eV without RPBE)", "signs": "agree"}, "rates": {"about": "By transition-state theory, at kT/h over the highest in free energy of the top and the two sides, with no tunnelling, diffusion or count of equivalent paths. Where two fragments meet, a constant is per site, and is to be multiplied by both coverages. The adsorbate's atoms vibrate harmonically on a rigid slab, with imaginary modes and those under 50 cm⁻¹ raised to that, which understates the entropy of what is loosely bound.", "°C": [200, 300, 400], "forward": {"rev-vdW-DF2_zero_point_change_to_the_top_eV": -0.15, "rev-vdW-DF2_prefactor_over_the_top_at_300_°C_per_s": "1.5e+12", "log10_rate_constant_per_s": {"rev-vdW-DF2": [-6.1, -2.9, -0.6], "r²SCAN+rVV10": [-6.8, -3.4, -1.1], "optB88-vdW": [-7.3, -3.9, -1.4], "RPBE": [-10.1, -6.2, -3.4], "range": [4.0, 3.3, 2.8], "range_without_RPBE": [1.2, 1.0, 0.8]}}, "backward": {"rev-vdW-DF2_zero_point_change_to_the_top_eV": -0.17, "rev-vdW-DF2_prefactor_over_the_top_at_300_°C_per_s": "2.0e+12", "log10_rate_constant_per_s": {"rev-vdW-DF2": [-16.5, -11.5, -7.9], "r²SCAN+rVV10": [-18.9, -13.5, -9.6], "optB88-vdW": [-17.1, -12.0, -8.4], "RPBE": [-19.9, -14.3, -10.3], "range": [3.4, 2.8, 2.4], "range_without_RPBE": [2.4, 2.0, 1.7]}}}, "in_rev-vdW-DF2": {"apart": {"Ir(EtCp)(chd)*": "Ir to 5 Ir; C to 1 Ir (×5)", "O*": "O to 2 Ir", "Ir(cyclo[CH2CHCHCHCHCH])(EtCp)*": "Ir to 5 Ir; C to 1 Ir (×8)", "OH*": "O to 2 Ir"}, "along_the_path": {"before": {"eV_against_the_top_on_the_structures_mesh": -0.64, "parting_C24–H26_Å": 1.2, "forming_H26–O32_Å": 2.71, "bonded": "Ir to 5 Ir; C to 1 Ir (×6); H to 1 Ir; O to 3 Ir"}, "top": {"eV_against_the_top_on_the_structures_mesh": 0.0, "parting_C24–H26_Å": 1.4, "forming_H26–O32_Å": 1.47, "bonded": "Ir to 5 Ir; C to 1 Ir (×6); H to 1 Ir; O to 2 Ir"}, "after": {"eV_against_the_top_on_the_structures_mesh": -0.97, "parting_C24–H26_Å": 2.31, "forming_H26–O32_Å": 0.98, "bonded": "Ir to 5 Ir; C to 1 Ir (×6); O to 2 Ir"}}, "at_the_top": {"bonds_to_the_slab_Å": {"Ir1–Ir(s)": [2.62, 2.72, 2.8, 2.83, 2.92], "C9–Ir(s)": [2.16], "C12–Ir(s)": [2.19], "C14–Ir(s)": [2.2], "C16–Ir(s)": [2.14], "C22–Ir(s)": [2.11], "C24–Ir(s)": [2.28], "H26–Ir(s)": [1.91], "O32–Ir(s)": [2.04, 2.08]}, "own_bonds_Å": {"C2–C6": 1.53, "C6–C9": 1.52, "Ir1–C10": 2.31, "C9–C10": 1.52, "C10–C12": 1.52, "C12–C14": 1.44, "C9–C16": 1.53, "C14–C16": 1.48, "Ir1–C18": 2.14, "Ir1–C20": 2.27, "C18–C20": 1.42, "C20–C22": 1.48, "C22–C24": 1.48, "C24–H26": 1.4, "C24–C27": 1.53, "Ir1–C30": 2.2, "C18–C30": 1.44, "C27–C30": 1.51}, "bader_charge_e": -0.71, "bader_charges_e": {"Ir1": 0.26, "C2": 0.03, "C6": 0.04, "C9": -0.08, "C10": -0.09, "C12": -0.09, "C14": -0.11, "C16": -0.11, "C18": -0.08, "C20": -0.05, "C22": -0.1, "C24": -0.14, "C27": 0.06, "C30": -0.08, "O32": -0.83}, "work_function_eV": {"clean": 5.53, "with_it": 4.48}, "d_band_centre_of_the_bonded_atoms_when_clean_eV": -2.11, "largest_move_of_a_slab_atom_Å": 0.19, "wavenumbers_cm-1": "1210i 64 89 91 110 112 124 131 160 162 187 194 221 244 259 275 308 325 351 364 371 416 434 485 490 529 539 568 578 586 587 665 713 749 763 773 780 806 843 846 855 877 896 908 917 922 927 929 951 969 982 995 1022 1035 1043 1067 1082 1102 1112 1118 1132 1175 1178 1223 1227 1248 1277 1280 1284 1286 1303 1330 1349 1356 1373 1399 1415 1433 1439 1440 2763 2822 2853 2873 2907 2939 2968 3001 3002 3007 3017 3034 3048 3054 3083 3083", "structure_Å": "Ir1 0.00 0.00 0.99; C2 -0.24 3.92 3.43; H3 -1.16 4.48 3.66; H4 0.61 4.47 3.88; H5 -0.31 2.95 3.94; C6 -0.08 3.78 1.91; H7 -0.10 4.80 1.47; H8 -0.97 3.26 1.50; C9 1.19 3.07 1.46; C10 1.36 1.62 1.90; H11 1.01 1.54 2.94; C12 2.87 1.47 1.95; H13 3.31 0.59 2.44; C14 3.49 2.77 2.09; H15 4.40 2.96 2.66; C16 2.48 3.82 1.82; H17 2.39 4.65 2.53; C18 0.44 -0.86 2.90; H19 1.41 -0.60 3.31; C20 0.28 -1.99 2.04; H21 1.17 -2.56 1.74; C22 -1.02 -2.67 1.90; H23 -0.96 -3.78 2.05; C24 -2.25 -2.02 2.38; H25 -3.02 -2.73 2.73; H26 -3.08 -1.31 1.49; C27 -2.06 -0.81 3.29; H28 -2.91 -0.12 3.21; H29 -2.06 -1.18 4.34; C30 -0.76 -0.08 3.05; H31 -0.68 0.86 3.59; O32 -4.03 -0.24 1.18; Ir(s) 0.23 -1.51 -1.36; Ir(s) -0.36 1.19 -1.32; Ir(s) 2.11 0.22 -0.72; Ir(s) -1.94 -2.00 0.13; Ir(s) -2.57 0.73 0.06; Ir(s) 1.51 2.98 -0.67; Ir(s) 3.91 1.97 0.09; Ir(s) 3.36 4.71 0.08; Ir(s) -4.44 -1.06 -0.65"}}, "notes": ["Whatever has over nine atoms other than H is in a wider cell than the rest. Each energy is taken against its own cell's clean slab."], "doubts": ["Some of these results are doubtful; see the notes after them."], "notes_on_the_results": {"doubts": ["Ir(EtCp)(chd)* has a ring that lies on the slab, and holds its Ir by only one carbon, so it's well on the way to splitting.", "Ir(cyclo[CH2CHCHCHCHCH])(EtCp)* has a ring that lies on the slab, and holds its Ir by only one carbon, so it's well on the way to splitting."]}, "run_times": ["a search for a fragment's poses with the learned potential PET-MAD (151 atoms): 2,101 s on 16 vCPUs (AMD EPYC).", "a search for a step's saddles with the learned potential PET-MAD (152 atoms): 3,543 s on 16 vCPUs (AMD EPYC).", "rev-vdW-DF2 search for a saddle and its ends in our DFT code, with the learned potential PET-MAD choosing the steps, 2 runs (152 atoms): 1,894 to 4,994 s each on 16 vCPUs (Intel Xeon).", "rev-vdW-DF2 relaxation of a slab in our DFT code (120 atoms): 117 s on 16 vCPUs (AMD EPYC).", "rev-vdW-DF2 single point on a slab in our DFT code, with a search for lower electronic states, 3 runs (120 to 152 atoms): 104 to 715 s each on 16 vCPUs (AMD EPYC, Intel Xeon).", "r²SCAN+rVV10 single point on a slab in our DFT code, with a search for lower electronic states, 2 runs (120 to 152 atoms): 311 to 1,631 s each on 16 vCPUs (AMD EPYC, Intel Xeon).", "optB88-vdW single point on a slab in our DFT code, with a search for lower electronic states, 2 runs (120 to 152 atoms): 118 to 120 s each on 16 vCPUs (AMD EPYC).", "RPBE single point on a slab in our DFT code, with a search for lower electronic states, 2 runs (120 to 152 atoms): 76 to 123 s each on 16 vCPUs (AMD EPYC, Intel Xeon).", "searches for saddles and their ends with a learned potential, and not DFT (152 atoms): 23 s on one shared H100.", "rev-vdW-DF2 force constants of an adsorbate by finite differences in our DFT code, 6 runs (152 atoms): 1,392 to 5,917 s each on 16 vCPUs (AMD EPYC, Intel Xeon)."]}